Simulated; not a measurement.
{"formula": "YOs2", "space_group": "P6_3/mmc", "property": "an error bar on a formation energy", "method": {"name": "BEEF-vdW's ensemble, starting from the crystal as relaxed in r²SCAN", "program": "VASP 6.6.1", "settings": {"compare": "elements"}, "run_in": "BEEF-vdW", "as_run": ["Energies in BEEF-vdW, by VASP. Each spread is one standard deviation over its ensemble of functionals, with the structures and densities held.", "The crystal was relaxed again in BEEF-vdW, without spin, as its ground state had no moments, and its volume grew by 1.9%."], "by_quantity": ["formation energy: BEEF-vdW, with its ensemble's spread"], "in_general": "The crystal, its elements and competing phases are relaxed in BEEF-vdW, which has an ensemble of variants (Wellendorff et al., 2012). All variants are GGAs with the same dispersion, so their spread misses shared errors. Of our 124 nonmagnetic compounds, 65% had a measured enthalpy within one spread. BEEF-vdW's formation enthalpies averaged 0.18 eV per atom too shallow for insulators, 0.12 for carbides, nitrides and borides, and about right for intermetallics. VASP gives the energies, their parts, forces and stresses, and ASE makes the ensemble's members from the parts. Our own scripts step the structures to their minima, take differences between phases, and work out the members' spread and shares."}, "notes": ["Energies in BEEF-vdW, by VASP. Each spread is one standard deviation over its ensemble of functionals, with the structures and densities held.", "It wasn't set against any competing phase."], "values": {"formation_energy_in_BEEF-vdW_in_eV_per_atom": -0.303, "spread_of_the_formation_energy_over_BEEF-vdW's_ensemble_in_eV_per_atom": 0.149}, "structure": {"cell": {"a": 5.27, "c": 8.915}, "sites": [["Y", "4f", "1/3", "2/3", 0.0657], ["Os", "2a", 0, 0, 0], ["Os", "6h", 0.8289, 0.6578, 0.25]], "relaxed_in": "r²SCAN", "starting_structure": "a calculated one from the Materials Project"}, "notes_on_the_results": {"notes": ["The crystal was relaxed again in BEEF-vdW, without spin, as its ground state had no moments, and its volume grew by 1.9%.", "Formation energy: −0.303 eV per atom, with a spread of 0.149, from hcp Y (space group P6_3/mmc) and hcp Os (space group P6_3/mmc)."], "on_the_method": {"uncertainty_of_the_calculation": {"formation energy": "0.15 eV per atom"}}}, "run_times": {"this_calculation": ["VASP, BEEF-vdW single point, 2 runs (12 atoms): 47 s (32 k-points, light settings) and 89 s (320 k-points) on 16 vCPUs.", "The learned potential PET-OMat, finite-difference Hessian to precondition DFT's relaxation, 2 runs (12 atoms): 9 to 10 s each on 4 vCPUs (AMD EPYC).", "VASP, BEEF-vdW relaxation, 2 runs (12 atoms): 4.0 min (320 k-points, 3 steps) and 6.1 min (144 k-points, 4 steps) on 16 vCPUs (Intel Xeon).", "VASP, BEEF-vdW single point with its error ensemble, 3 runs: from 30 s (2 atoms, 4,332 k-points) to 96 s (12 atoms, 320 k-points) on 16 vCPUs (Intel Xeon), summing to 2.7 min.", "Together these used 4.0 vCPU-hours."]}}